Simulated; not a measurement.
{"formula": "USbS", "space_group": "P4/nmm", "property": "optical response and colour of a metal", "method": {"name": "r²SCAN", "program": "dft", "known_error": "In our tests on 21 metals, its reflectance near 633 nm missed the measured one by 4 percentage points in the median, but by 19 to 28 in copper, TiN and AuAl₂, and in an earlier test by 38 in VN."}, "notes": ["The spectrum is that of independent particles, without local fields or spin–orbit coupling. The free electrons' damping isn't calculated, but taken as 0.1 eV. The transitions between bands are smeared by 0.1 eV, and their lifetimes, which would smooth peaks and dips, are left out.", "These are the figures of the magnetic order that is given, and can change much with that order. The plasma energy and colour can be far off if the moments are false. Correlation, which makes the electrons of a narrow f band heavier, is left out, so the real plasma energies are probably lower. r²SCAN misplaces the f levels of uranium, so the transitions from or to them are unreliable.", "The lowest plasmon is taken as the first energy at which ε₁ rises through zero with an ε₂ under 2, or under 5 if that zero is sharp. The strongest peak of energy loss can lie far higher. Over 8 eV ε₁ often grazes zero, so the plasmon can be many eV wide, and another zero could have counted. Its energy hasn't been tested against measurement.", "The remaining notes are on the crystal's structure and ground state.", "A partly filled 5f shell has several states in r²SCAN, and a calculation can end in one that is up to 0.1 eV per atom above the lowest, with another gap and another ranking of the magnetic orders. In our tests, r²SCAN's volumes for metals with moments on uranium ran from 4% too small to 7% too large.", "DFT can miss strong correlation in the 5f bands of uranium, so the real states at the Fermi level may be quite different.", "r²SCAN can give a metal moments that are too large, or that the real one lacks, and can choose the wrong order."], "caution": "The crystal's structure or ground state is in some doubt; see the notes after the results.", "values": {"unscreened_plasma_energy_of_free_electrons_eV": 4.18, "least_unscreened_plasma_energy_over_polarisations_eV": 0.61, "polarisation_of_plasmon_and_onset": "across c", "lowest_plasmon_eV": 16.56, "interband_onset_eV": null, "reflectance_percent": {"450 nm": 34, "550 nm": 36, "633 nm": 43, "650 nm": 45}, "permittivity_at_633_nm": {"ε1": 1.2, "ε2": 6.2}, "dip_in_reflectance": {"wavelength_nm": 480, "reflectance_percent": 31}, "interband_ε2": {"0.5 eV": 23, "0.75 eV": 19, "1 eV": 33, "1.25 eV": 16, "1.5 eV": 8.5, "2 eV": 5.9, "3 eV": 8.5, "5 eV": 9.8}, "colour_CIELAB": {"L*": 67, "a*": 7, "b*": 5, "C*": 8}, "sunlight_absorbed_by_an_opaque_piece_percent": 50, "daylight_through_a_10_nm_film_percent": 49, "width_of_hyperbolic_range_eV": 0.61, "absorption_of_a_small_sphere_in_water_um2_per_um3": {"400 to 700 nm": 20, "700 to 1350 nm": 5.4}, "mean_interband_ε2_from_800_to_2500_nm": 20}, "structure": {"origin_choice": 2, "cell": {"a": 4.13, "c": 8.695}, "sites": [["U", "2c", 0.25, 0.25, 0.3016], ["Sb", "2a", 0.75, 0.25, 0], ["S", "2c", 0.25, 0.25, 0.6278]], "relaxed_in": "r²SCAN", "starting_structure": "a calculated one from the Materials Project"}, "ground_state": {"method": "r²SCAN", "program": "dft", "energy_above_hull_meV_per_atom": 0, "magnetic_order": "ferromagnetic", "kind_of_order_is_decided_in_this_method": false}, "notes_on_the_results": {"notes": ["A reflectance is a flat surface's at normal incidence, and the colour is that of its mirror reflection in daylight. They and ε are means over polarisations. The film is free-standing, and the sunlight is AM1.5G. The sphere is far smaller than the wavelength, and a value for a range is a mean over photon energy. The dip is the lowest clear local minimum from 390 to 750 nm, and its place is only rough.", "The crystal is so anisotropic that the film is calculated from the whole tensor of ε, and not from its mean. The film's value is the daylight that passes through flat grains which are much wider than the wavelength, averaged over all their orientations, for unpolarised light that falls face on. A single crystal 10 nm thick would pass 45 to 54%, depending on its orientation. A film whose grains are far smaller than its thickness would pass 50%, by Bruggeman's effective medium. We haven't tested either model of the grains against a measured film, and grains of a size between them can give a value outside both.", "The free electrons' plasma energy is 4.18 eV (5.1 across c and 0.6 along c). The plasmon is given for light polarised across c, where the crystal conducts best. That polarisation's ε₁ first rises through zero at 2.33 eV, but with an ε₂ of 5.7 that is too damped to count as a plasmon. The lowest zero that is sharp, or has little loss, is the plasmon at 16.56 eV.", "Up to 8 eV, the mean ε₂ of the transitions between bands has local peaks of 34 at 1.0 eV and 11 at 5.2 eV. For light polarised across c, the ε₂ of the transitions between bands is already over 1 at 0.3 eV, the lowest energy that is looked at, so no onset is given. A clear window, in which it stays under 1 just above the plasmon, is looked for only where the plasmon lies under 5 eV.", "At 633 nm, by axis, ε is −3.4 + 7.2i across c and 10 + 4.2i along c. Depending on the polarisation, it reflects 50% across c and 30% along c, a contrast of 20 points.", "Between 0.5 and 5 eV, a small sphere of it in water absorbs with its most prominent peak at 2.24 eV, where its cross-section for each volume is 24 μm² per μm³ and ε is −1.1 + 6.0i for the polarisation that absorbs most. By 5 eV that cross-section has risen further, to 35. The sphere's plasmon needs ε₁ near −3.5 and a small ε₂.", "From 1.15 eV to 1.76 eV the crystal is hyperbolic: ε₁ is negative for one polarisation and positive for another, and in both larger in size than ε₂. The loss matters least at 1.52 eV, where ε is −15 + 10i across c and 10 + 5.0i along c. Its lower end is set by the negative ε₁, and just beyond it ε is −28 + 28i across c. Its upper end is set by the negative ε₁, and just beyond it ε is −6.8 + 7.0i across c.", "The remaining notes are on the crystal's structure and ground state.", "The ground state's moments on uranium are the spins alone, without the orbital moments that spin–orbit coupling brings. The real moments on uranium, and their order, may be quite different, and in many such metals they vanish.", "The magnetic order is undecided, since the lowest states are too close to rank with confidence."]}, "run_times": {"this_property": ["r²SCAN single point with independent-particle optics (6 atoms, 576 k-points, 66 empty bands, spin-polarised): 75 min on 4 vCPUs (AMD EPYC)."]}}